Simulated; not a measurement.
{"formula": "Li2SrGeS4", "space_group": "I-42m", "property": "phonon spectrum", "method": {"name": "harmonic phonons by finite displacements in r²SCAN", "program": "The DFT code for the forces and phonopy 4.13 for the interpolation, with our own scripts for the force constants and sums", "known_error": "In our tests of r²SCAN on insulators without moments, the highest optical frequency at Γ, without any longitudinal shift, was typically 1.3% from the measured one (91 crystals) and the entropy at 298 K 1.2% (62), with nine in ten within about 6 and 4%, but one soft polar mode was 30% too low."}, "notes": ["The force constants are from frozen waves at 7 distinct wavevectors, on a superlattice that is at least 13 Å across.", "The LO–TO splitting is from Born charges and ε∞ found by perturbation theory with r²SCAN.", "The optical frequencies at Γ are without the shift of the longitudinal modes.", "The sums over the modes are given whether or not the crystal survives to each temperature, and leave out anharmonicity and thermal expansion.", "An instability between the calculated wavevectors could be missed, as could a weak one to a uniform strain.", "The Debye temperature is that of a Debye spectrum with the same mean frequency, and can lie far from the usual one, which rests on the sound waves.", "The dispersion's lines are in the reciprocal axes of the conventional cell, and run from Γ up to the wave that doubles the primitive cell. A point with * is interpolated, which is least sure for the lowest branches, and can make a real mode imaginary. At ζ = 0 the longitudinal modes have their shift for that direction.", "Wavevectors q are in the reciprocal axes of the conventional cell.", "The remaining notes are on the crystal's structure and ground state.", "The gap in r²SCAN is typically 20 to 30% too narrow, by our tests."], "structure": {"cell": {"a": 6.56, "c": 7.822}, "sites": [["Li", "4d", 0, 0.5, 0.25], ["Sr", "2a", 0, 0, 0], ["Ge", "2b", 0, 0, 0.5], ["S", "8i", 0.1959, 0.1959, 0.3379]], "relaxed_in": "r²SCAN", "starting_structure": "a measured one from the Crystallography Open Database"}, "values": {"has_imaginary_modes": false, "highest_frequency_cm-1": 450, "optical_frequencies_at_gamma_cm-1": [107, 107, 114, 160, 160, 191, 193, 193, 194, 207, 218, 229, 256, 354, 354, 367, 368, 368, 394, 396, 396], "highest_longitudinal_frequency_at_gamma_cm-1": 450, "frequencies_at_zone_boundary_cm-1": {"q = (1/2, 1/2, 0)": [69, 76, 93, 94, 113, 113, 131, 150, 159, 162, 186, 200, 224, 231, 256, 271, 348, 359, 363, 372, 387, 398, 402, 423], "q = (1/2, 0, 1/2)": [80, 80, 86, 96, 109, 112, 138, 149, 164, 193, 196, 196, 210, 229, 246, 252, 359, 359, 360, 374, 386, 395, 413, 417], "q = (0, 0, 1)": [90, 90, 92, 109, 109, 117, 121, 141, 141, 178, 178, 197, 229, 231, 237, 277, 355, 355, 379, 381, 381, 405, 415, 415]}, "dispersion_cm-1": {"(ζ, 0, 0)": {"ζ = 0": [0, 0, 0, 107, 114, 114, 160, 166, 191, 193, 193, 201, 207, 218, 229, 256, 353, 354, 367, 368, 389, 394, 396, 450], "ζ = 1/4*": [37, 39, 65, 107, 110, 112, 157, 161, 170, 189, 198, 199, 216, 218, 229, 259, 354, 358, 365, 369, 386, 394, 398, 447], "ζ = 1/2": [67, 73, 95, 103, 108, 112, 143, 145, 151, 194, 198, 199, 206, 227, 236, 267, 358, 359, 361, 375, 383, 397, 402, 437], "ζ = 3/4*": [84, 93, 94, 103, 107, 111, 125, 139, 146, 184, 188, 202, 224, 228, 234, 274, 355, 356, 374, 378, 383, 404, 408, 423], "ζ = 1": [90, 90, 92, 109, 109, 117, 121, 141, 141, 178, 178, 197, 229, 231, 237, 277, 355, 355, 379, 381, 381, 405, 415, 415]}, "(ζ, ζ, 0)": {"ζ = 0": [0, 0, 0, 107, 114, 114, 160, 166, 191, 193, 193, 201, 207, 218, 229, 256, 353, 354, 367, 368, 389, 394, 396, 450], "ζ = 1/8*": [26, 27, 48, 104, 112, 116, 160, 161, 177, 194, 195, 199, 212, 219, 231, 258, 354, 356, 367, 368, 387, 394, 397, 447], "ζ = 1/4*": [50, 52, 88, 95, 107, 117, 153, 156, 160, 181, 191, 200, 221, 225, 237, 262, 355, 362, 364, 368, 384, 395, 398, 439], "ζ = 3/8*": [68, 70, 87, 98, 113, 121, 130, 151, 159, 167, 187, 200, 225, 230, 248, 268, 354, 358, 363, 371, 386, 398, 399, 429], "ζ = 1/2": [69, 76, 93, 94, 113, 113, 131, 150, 159, 162, 186, 200, 224, 231, 256, 271, 348, 359, 363, 372, 387, 398, 402, 423]}, "(0, 0, ζ)": {"ζ = 0": [0, 0, 0, 107, 107, 125, 160, 160, 191, 193, 193, 193, 218, 225, 256, 269, 353, 353, 367, 368, 368, 396, 396, 419], "ζ = 1/4*": [32, 32, 45, 108, 108, 121, 158, 158, 179, 190, 190, 191, 224, 231, 252, 267, 354, 354, 368, 370, 370, 397, 397, 418], "ζ = 1/2": [60, 60, 84, 109, 109, 110, 153, 153, 154, 185, 185, 190, 231, 237, 244, 268, 355, 355, 372, 376, 376, 402, 402, 414], "ζ = 3/4*": [81, 81, 98, 109, 109, 111, 128, 145, 145, 180, 180, 194, 233, 234, 236, 274, 355, 355, 377, 380, 380, 408, 411, 411], "ζ = 1": [90, 90, 92, 109, 109, 117, 121, 141, 141, 178, 178, 197, 229, 231, 237, 277, 355, 355, 379, 381, 381, 405, 415, 415]}}, "density_of_states": {"bin_width_cm-1": 25, "percent_of_modes": [0, 1, 4, 10, 11, 6, 7, 9, 7, 8, 5, 0, 0, 1, 15, 9, 7, 1, 0]}, "mean_frequency_cm-1": 233, "mean_frequency_by_element_cm-1": {"Li": 307, "Sr": 103, "Ge": 217, "S": 232}, "debye_temperature_of_the_mean_frequency_K": 446, "widest_gap_cm-1": 71, "branch_groups": [{"branches": 16, "range_cm-1": [0, 277], "kinetic_energy_percent": {"S": 53, "Sr": 19, "Li": 15, "Ge": 13}}, {"branches": 8, "range_cm-1": [348, 450], "kinetic_energy_percent": {"Li": 44, "S": 44, "Ge": 12}}], "zero_point_energy_meV_per_atom": 43.3, "vibrational_free_energy_meV_per_atom": {"50 K": 43, "100 K": 40, "200 K": 26, "298 K": 2, "600 K": -112, "1000 K": -321}, "vibrational_entropy_J_per_K_mol_atoms": {"50 K": 2.3, "100 K": 8.1, "200 K": 19.1, "298 K": 27.4, "600 K": 43.7, "1000 K": 56.2}, "isochoric_heat_capacity_J_per_K_mol_atoms": {"50 K": 5.1, "100 K": 12.0, "200 K": 19.4, "298 K": 22.1, "600 K": 24.2, "1000 K": 24.7}, "isochoric_specific_heat_at_298_K_J_per_g_K": 0.583, "mean_on_site_force_constant_N_per_m": {"Li": 42, "Sr": 63, "Ge": 280, "S": 125}, "rms_displacement_along_one_axis_at_298_K_Å": {"Li": 0.144, "Sr": 0.106, "Ge": 0.089, "S": 0.104}, "rms_displacement_along_one_axis_at_0_K_Å": {"Li": 0.095, "Sr": 0.046, "Ge": 0.041, "S": 0.055}, "rms_displacement_by_axis_at_298_K_Å": {"Li": {"c": 0.172, "perpendicular to c": 0.128}, "Sr": {"c": 0.107, "perpendicular to c": 0.106}, "Ge": {"c": 0.094, "perpendicular to c": 0.086}, "S": {"c": 0.112, "perpendicular to c": 0.1}}}, "ground_state": {"method": "r²SCAN", "program": "dft", "energy_above_hull_meV_per_atom": 0, "magnetic_order": "none"}, "notes_on_the_results": {"notes": ["The zone's boundary is listed only where a wave doubles the cell. The softest mode there has 75% of its kinetic energy on Sr and 20% on S, and moves the atoms mostly perpendicular to c. Sr moves furthest."]}, "run_times": {"this_property": ["r²SCAN single point, 11 runs (8 atoms, 128 k-points): 12 to 23 s each on 4 vCPUs (AMD EPYC), summing to 3.4 min.", "r²SCAN single point, 39 runs: from 11 s (16 atoms, 64 k-points) to 38 s (32 atoms, 32 k-points) on 16 vCPUs, summing to 11 min.", "r²SCAN DFPT permittivity and Born charges with their ground state (8 atoms, 5×5×5 k-mesh, further k-points of its own for the field's response): 10 s on 16 vCPUs (AMD EPYC).", "phonopy, phonon spectrum and thermal properties from given force constants (8 atoms): 3 s on 4 vCPUs (AMD EPYC).", "phonopy, phonon density of states from given force constants (8 atoms): 2 s on 4 vCPUs (AMD EPYC).", "phonopy, phonon dispersion from given force constants (8 atoms): 2 s on 4 vCPUs (AMD EPYC).", "Together these used 3.3 vCPU-hours."]}}